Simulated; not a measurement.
{"formula": "Pd12Al3Bi", "space_group": "P4/mmm", "property": "electric field gradients and quadrupole couplings", "method": {"name": "r²SCAN", "program": "our DFT code", "known_error": "In our tests on 74 crystals, 83 quadrupole couplings of various elements lay typically 10% from the measured ones, and within 25% four times in five, though small ones can be far off."}, "notes": ["The gradients are for atoms at rest. Vzz is the tensor's principal value of largest size. A coupling is the size of eQVzz/h, for the isotope's tabulated quadrupole moment Q (Stone, IAEA, INDC(NDS)-0833, 2021, and for Bi arXiv:2503.19488). A site's number counts its element's sites in the structure's order. The gradients are calculated with harder PAW data than usual, which can change the gradients at elements other than Bi by about a tenth.", "Spin–orbit coupling is left out, which can move the gradients at and beside Bi. In our tests it moved some heavy elements' by next to nothing, and Bi's in Bi₂Se₃ by over half."], "caution": "Some of these results are doubtful; see the notes after them.", "values": {"sites": {"Pd1": {"Vzz_1e21_V_per_m2": -3.82, "asymmetry": 0.0, "isotope": "105Pd", "quadrupole_coupling_size_MHz": 61.0, "highest_NQR_line_MHz": 18.3}, "Pd2": {"Vzz_1e21_V_per_m2": -9.9, "asymmetry": 0.0, "isotope": "105Pd", "quadrupole_coupling_size_MHz": 158, "highest_NQR_line_MHz": 47.4}, "Pd3": {"Vzz_1e21_V_per_m2": -4.93, "asymmetry": 0.0, "isotope": "105Pd", "quadrupole_coupling_size_MHz": 78.7, "highest_NQR_line_MHz": 23.6}, "Pd4": {"Vzz_1e21_V_per_m2": -5.28, "asymmetry": 0.2, "isotope": "105Pd", "quadrupole_coupling_size_MHz": 84.3, "highest_NQR_line_MHz": 25.1}, "Pd5": {"Vzz_1e21_V_per_m2": -7.63, "asymmetry": 0.11, "isotope": "105Pd", "quadrupole_coupling_size_MHz": 122, "highest_NQR_line_MHz": 36.4}, "Al1": {"Vzz_1e21_V_per_m2": -0.06, "asymmetry": 0.0, "isotope": "27Al", "quadrupole_coupling_size_MHz": 0.203, "highest_NQR_line_MHz": 0.061}, "Al2": {"Vzz_1e21_V_per_m2": -0.1, "asymmetry": 0.0, "isotope": "27Al", "quadrupole_coupling_size_MHz": 0.351, "highest_NQR_line_MHz": 0.105}, "Bi": {"Vzz_1e21_V_per_m2": 13.0, "asymmetry": 0.0, "Vzz_axis": "along c", "isotope": "209Bi", "quadrupole_coupling_size_MHz": 133, "highest_NQR_line_MHz": 22.1}}}, "structure": {"cell": {"a": 3.947, "c": 15.589}, "sites": [["Pd", "1a", 0, 0, 0], ["Pd", "1b", 0, 0, 0.5], ["Pd", "2g", 0, 0, 0.2422], ["Pd", "4i", 0, 0.5, 0.1206], ["Pd", "4i", 0, 0.5, 0.3618], ["Al", "1c", 0.5, 0.5, 0], ["Al", "2h", 0.5, 0.5, 0.2385], ["Bi", "1d", 0.5, 0.5, 0.5]], "relaxed_in": "r²SCAN", "starting_structure": "a guess, made by putting other elements into a known structure and scaling its cell"}, "ground_state": {"method": "r²SCAN", "program": "our DFT code", "energy_above_hull_meV_per_atom": 34, "magnetic_order": "none"}, "notes_on_the_results": {"notes": ["By Löwdin's projections, Bi's p orbital along the axis of Vzz holds 0.96 electrons, and the two across it 1.00 each on average. These counts move charge from anions to cations, so they compare only between sites with like neighbours, and to about 0.03 electron. In our tests an imbalance of under 0.2 electron followed the gradient poorly.", "The gradient at Pd1, Pd2, Pd3, Pd4 and Pd5 is what is left of large parts that cancel. In our repeats of gradients over 0.3 × 10²¹ V/m² that passed our other checks, our DFT code's and VASP's sizes differed by over a quarter at 3 of 36 sites of Pd and 12 of 55 of Pt.", "At Pd1, Pd2, Pd3, Pd4, Pd5, Al1 and Al2, a coarser mesh of k-points may change the gradient by up to a quarter, or by 0.04 × 10²¹ V/m² where it is small."]}, "run_times": {"this_property": ["Our DFT code, r²SCAN single point with electric field gradients (16 atoms, 768 k-points, 800 eV cutoff): 40 s on 16 vCPUs (Intel Xeon).", "Our DFT code, r²SCAN single point with electric field gradients (16 atoms, 392 k-points, 800 eV cutoff): 67 s on 4 vCPUs (AMD EPYC).", "Our DFT code, r²SCAN single point (16 atoms, 864 k-points): 15 s on 16 vCPUs (AMD EPYC).", "Together these used 19 vCPU-minutes."]}}